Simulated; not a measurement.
{"formula": "ScAl(BO3)2", "space_group": "R-3", "property": "phonon spectrum", "method": {"name": "harmonic phonons by finite displacements in r²SCAN", "program": "The DFT code for the forces and phonopy 4.13 for the interpolation, with our own scripts for the force constants and sums", "known_error": "In our tests of r²SCAN on insulators without moments, the highest optical frequency at Γ, without any longitudinal shift, was typically 1.3% from the measured one (91 crystals) and the entropy at 298 K 1.2% (62), with nine in ten within about 6 and 4%, but one soft polar mode was 30% too low."}, "notes": ["The force constants are from frozen waves at 8 distinct wavevectors, on a superlattice that is at least 14 Å across.", "The LO–TO splitting is from Born charges and ε∞ found by perturbation theory with r²SCAN.", "The optical frequencies at Γ are without the shift of the longitudinal modes.", "The sums over the modes are given whether or not the crystal survives to each temperature, and leave out anharmonicity and thermal expansion.", "An instability between the calculated wavevectors could be missed, as could a weak one to a uniform strain.", "The Debye temperature is that of a Debye spectrum with the same mean frequency, and can lie far from the usual one, which rests on the sound waves.", "The dispersion's lines are in the reciprocal axes of the conventional cell, and run from Γ up to the wave that doubles the primitive cell. A point with * is interpolated, which is least sure for the lowest branches, and can make a real mode imaginary. At ζ = 0 the longitudinal modes have their shift for that direction.", "Wavevectors q are in the reciprocal axes of the conventional cell.", "The remaining notes are on the crystal's structure and ground state.", "The gap in r²SCAN is typically 20 to 30% too narrow, by our tests."], "values": {"has_imaginary_modes": false, "highest_frequency_cm-1": 1415, "optical_frequencies_at_gamma_cm-1": [227, 227, 275, 275, 282, 333, 333, 381, 416, 416, 428, 446, 446, 458, 504, 666, 666, 680, 680, 710, 757, 944, 953, 1240, 1240, 1252, 1252], "highest_longitudinal_frequency_at_gamma_cm-1": 1415, "frequencies_at_zone_boundary_cm-1": {"q = (0, 1/2, 1)": [152, 194, 203, 231, 249, 285, 303, 315, 315, 370, 378, 382, 433, 435, 446, 448, 453, 497, 632, 633, 685, 693, 730, 742, 949, 955, 1253, 1278, 1295, 1365], "q = (0, 0, 3/2)": [160, 160, 168, 168, 259, 266, 266, 285, 358, 367, 367, 380, 380, 429, 462, 462, 504, 506, 664, 664, 683, 683, 793, 829, 947, 951, 1239, 1239, 1253, 1253], "q = (1/2, 0, 1/2)": [177, 187, 207, 229, 263, 269, 320, 334, 338, 340, 371, 396, 400, 400, 451, 453, 465, 475, 624, 646, 677, 704, 732, 739, 948, 953, 1253, 1279, 1340, 1344]}, "dispersion_cm-1": {"(ζ, 0, 0)": {"ζ = 0": [0, 0, 0, 227, 265, 275, 275, 282, 333, 339, 381, 416, 416, 428, 446, 458, 504, 574, 666, 666, 680, 705, 710, 757, 944, 953, 1240, 1252, 1252, 1415], "ζ = 3/4": [133, 156, 201, 227, 253, 276, 290, 309, 323, 345, 383, 396, 410, 433, 446, 458, 481, 493, 648, 657, 678, 681, 758, 769, 948, 951, 1246, 1266, 1299, 1311], "ζ = 3/2": [152, 194, 203, 231, 249, 285, 303, 315, 315, 370, 378, 382, 433, 435, 446, 448, 453, 497, 632, 633, 685, 693, 730, 742, 949, 955, 1253, 1278, 1295, 1365]}, "(ζ, ζ, 0)": {"ζ = 0": [0, 0, 0, 227, 265, 275, 275, 282, 333, 339, 381, 416, 416, 428, 446, 458, 504, 574, 666, 666, 680, 705, 710, 757, 944, 953, 1240, 1252, 1252, 1415], "ζ = 1/3*": [181, 196, 213, 225, 257, 275, 327, 328, 335, 357, 363, 379, 410, 419, 428, 455, 466, 479, 640, 653, 672, 677, 733, 734, 951, 952, 1270, 1277, 1331, 1344], "ζ = 1/2": [152, 194, 203, 231, 249, 285, 303, 315, 315, 370, 378, 382, 433, 435, 446, 448, 453, 497, 632, 633, 685, 693, 730, 742, 949, 955, 1253, 1278, 1295, 1365]}, "(0, 0, ζ)": {"ζ = 0": [0, 0, 0, 227, 227, 275, 275, 333, 333, 351, 381, 416, 416, 446, 446, 454, 504, 513, 666, 666, 680, 680, 757, 852, 944, 953, 1240, 1240, 1252, 1252], "ζ = 3/4*": [87, 87, 148, 213, 213, 268, 268, 345, 348, 348, 366, 402, 402, 438, 455, 455, 504, 511, 665, 665, 681, 681, 773, 843, 945, 952, 1240, 1240, 1253, 1253], "ζ = 3/2": [160, 160, 168, 168, 259, 266, 266, 285, 358, 367, 367, 380, 380, 429, 462, 462, 504, 506, 664, 664, 683, 683, 793, 829, 947, 951, 1239, 1239, 1253, 1253]}}, "density_of_states": {"bin_width_cm-1": 100, "percent_of_modes": [0, 7, 14, 18, 18, 1, 13, 7, 0, 7, 0, 0, 9, 5, 0]}, "mean_frequency_cm-1": 575, "mean_frequency_by_element_cm-1": {"Sc": 264, "Al": 403, "B": 908, "O": 545}, "debye_temperature_of_the_mean_frequency_K": 1104, "widest_gap_cm-1": 282, "branch_groups": [{"branches": 18, "range_cm-1": [0, 574], "kinetic_energy_percent": {"O": 60, "Sc": 16, "Al": 16}}, {"branches": 6, "range_cm-1": [624, 852], "kinetic_energy_percent": {"O": 71, "B": 26}}, {"branches": 2, "range_cm-1": [944, 955], "kinetic_energy_percent": {"O": 99}}, {"branches": 4, "range_cm-1": [1237, 1415], "kinetic_energy_percent": {"B": 73, "O": 26}}], "zero_point_energy_meV_per_atom": 107.0, "vibrational_free_energy_meV_per_atom": {"50 K": 107, "100 K": 107, "200 K": 103, "298 K": 94, "600 K": 38, "1000 K": -86}, "vibrational_entropy_J_per_K_mol_atoms": {"50 K": 0.2, "100 K": 1.5, "200 K": 6.2, "298 K": 11.2, "600 K": 23.8, "1000 K": 35.1}, "isochoric_heat_capacity_J_per_K_mol_atoms": {"50 K": 0.6, "100 K": 3.7, "200 K": 10.4, "298 K": 14.7, "600 K": 20.8, "1000 K": 23.2}, "isochoric_specific_heat_at_298_K_J_per_g_K": 0.776, "mean_on_site_force_constant_N_per_m": {"Sc": 229, "Al": 290, "B": 630, "O": 360}, "rms_displacement_along_one_axis_at_298_K_Å": {"Sc": 0.064, "Al": 0.058, "B": 0.063, "O": 0.067}, "rms_displacement_along_one_axis_at_0_K_Å": {"Sc": 0.041, "Al": 0.043, "B": 0.05, "O": 0.051}, "rms_displacement_by_axis_at_298_K_Å": {"Sc": {"c": 0.061, "perpendicular to c": 0.065}, "Al": {"c": 0.062, "perpendicular to c": 0.057}, "B": {"c": 0.07, "perpendicular to c": 0.059}, "O": {"c": 0.075, "perpendicular to c": 0.062}}}, "structure": {"cell": {"a": 4.603, "c": 14.594}, "sites": [["Sc", "3a", 0, 0, 0], ["Al", "3b", 0, 0, 0.5], ["B", "6c", 0, 0, 0.2425], ["O", "18f", 0.0226, 0.3097, 0.2443]], "relaxed_in": "r²SCAN", "starting_structure": "a calculated one, made by putting other elements into a structure from the Materials Project or the Crystallography Open Database and relaxing it with the learned potential PET-OMat"}, "ground_state": {"method": "r²SCAN", "program": "dft", "energy_above_hull_meV_per_atom": 2, "magnetic_order": "none"}, "notes_on_the_results": {"notes": ["The zone's boundary is listed only where a wave doubles the cell. The softest mode there has 52% of its kinetic energy on Sc, 26% on O and 16% on Al, and moves the atoms mostly perpendicular to c. Sc moves furthest."]}, "run_times": {"this_property": ["r²SCAN single point, 51 runs: from 7 s (10 atoms, 128 k-points) to 24 s (20 atoms, 64 k-points) on 4 vCPUs (AMD EPYC), summing to 15 min.", "r²SCAN single point, 60 runs (40 atoms, 32 k-points): 7 to 18 s each on 16 vCPUs (AMD EPYC), summing to 13 min.", "r²SCAN DFPT permittivity and Born charges with their ground state (10 atoms, 100 k-points, further k-points of its own for the field's response): 8 s on 4 vCPUs (AMD EPYC 9R45).", "phonopy, phonon spectrum and thermal properties from given force constants (10 atoms): 5 s on 4 vCPUs (AMD EPYC).", "phonopy, phonon density of states from given force constants (10 atoms): 3 s on 4 vCPUs (AMD EPYC).", "phonopy, phonon dispersion from given force constants (10 atoms): 2 s on 4 vCPUs (AMD EPYC).", "Together these used 4.4 vCPU-hours."]}}